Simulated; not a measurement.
{"formula": "AgPd(SO4)2", "space_group": "C2/m", "property": "magnetic ground state among collinear orders", "method": {"name": "r²SCAN", "program": "dft", "known_error": "On insulators without a U in our tests, it told rightly whether a magnet has a net moment or is an antiferromagnet in 124 of 135, missed measured ordered moments by 0.4 μB on average, and gave an order to 9 of 22 that really have none. Its competing phases and elements may have used one too. Put on one zero, their energies agreed within 0.13 meV per atom in nine of ten, but about one magnetic run in fifty ended in another state."}, "notes": ["The moments are spins alone, and a site's is that within a sphere whose radius is about 0.4 of its atom's shortest bond.", "A label such as O1 counts that element's sites, in the structure's order."], "caution": "Some of these results are doubtful; see the notes after them.", "values": {"magnetic_order": "antiferromagnetic", "kind_of_order_is_decided_in_this_method": true, "net_moment_μB_per_formula_unit": 0.0, "site_moments_μB": {"Pd": [0.68, -0.68], "O1": [0.06, -0.06]}, "list_of_orders": [{"order": "spins opposed in half of the Pd–Pd pairs at 4.87 Å and none at 7.24 Å", "energy_meV_per_magnetic_atom": -1.7}, {"order": "the ground state's order (spins opposed in all of the Pd–Pd pairs at 4.87 Å and all at 7.24 Å)", "energy_meV_per_magnetic_atom": -1.4}, {"order": "spins opposed in half of the Pd–Pd pairs at 4.87 Å and all at 7.24 Å", "energy_meV_per_magnetic_atom": -1.2}, {"order": "parallel spins", "energy_meV_per_magnetic_atom": 0}]}, "structure": {"cell": {"a": 8.281, "b": 5.158, "c": 7.241, "beta": 88.09}, "sites": [["Ag", "2a", 0, 0, 0], ["Pd", "2c", 0, 0, 0.5], ["S", "4i", 0.3614, 0, 0.7185], ["O", "4i", 0.2643, 0, 0.5548], ["O", "4i", 0.2767, 0, 0.8966], ["O", "8j", 0.0286, 0.2629, 0.2872]], "relaxed_in": "r²SCAN", "starting_structure": "a calculated one, made by putting other elements into a structure from the Materials Project or the Crystallography Open Database and relaxing it with the learned potential PET-OMat"}, "ground_state": {"method": "r²SCAN", "program": "dft", "energy_above_hull_meV_per_atom": 0}, "notes_on_the_results": {"notes": ["By their coarse meshes of k-points, the list's energies can be several meV off.", "Spins are opposed in all of the Pd–Pd pairs at 4.88 Å and in none at 5.16 Å.", "This is the lowest state found from ten collinear starts. The list's distances and energies, per Pd, are from rougher runs with fewer k-points, on the structure relaxed from parallel spins. With the two compared states relaxed and with the full k-points, this state lies 2.9 meV per Pd below parallel spins. The order that is lowest in the list has no final run to set against this one, so the pattern of the opposed spins is in doubt. The list leaves out further states, from +0.1 up. In the list, the state at 0 is a metal.", "Without a U, the gap in r²SCAN of a compound with moments on an open d shell can be several times too narrow."]}}